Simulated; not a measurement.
{"film": "MoSi2", "face": "tetragonal MoSi₂(110)", "precursor": "Mo((CH3)3CN)2(N(CH3)2)2", "co_reactants": ["SiH3CH3"], "about": "A calculated cycle of thermal atomic layer deposition (ALD), in growth on one face of the film itself, so it says nothing of nucleation on another material. Its values are calculated, and use a measurement only where they say so. The precursor and the process may never have been tried, and volatility wasn't calculated. * marks an adsorbed species, (g) a gas and (s) a solid. Formulas show which atoms are joined, and no multiple bonds.", "caveat": "In rev-vdW-DF2's tests of this slab with Cl, CO and an adatom, a finer k-mesh than the energies' moved an energy of adsorption by up to 0.005 eV (0.2%), a wider cell (where the site was the same) by 0.007 eV (0.3%), and more held layers by 0.04 eV (2.1%), where the percentages are of those energies' mean size. The film is taken to be this form of the crystal, though it may grow in another, or be amorphous.", "series": ["Thermal ALD on tetragonal MoSi₂(110) with SiH3CH3, in which the metal's precursor changes", "Thermal ALD on tetragonal MoSi₂(110) from Mo((CH3)3CN)2(N(CH3)2)2, in which the co-reactant changes", "Thermal ALD from Mo((CH3)3CN)2(N(CH3)2)2 and SiH3CH3, in which the film or its face changes"], "conditions": "Mo((CH3)3CN)2(N(CH3)2)2 at 10 Pa for 2 s, then SiH3CH3 at 100 Pa for 10 s, each followed by 5 s in vacuum.", "method": {"slab": "The slab was cut from the crystal at rev-vdW-DF2's lattice (a = 3.215, c = 7.867 Å), and is 6.8 Å thick, with its lowest 50% of atoms held and Mo and Si outermost. In rev-vdW-DF2 its surface energy is 8% above that of the lowest face that was tried, (112), at chemical potentials midway between those of the film's equilibria with its two neighbouring solids.", "dft": "Plane-wave PAW DFT in our DFT code. Each adsorbed fragment and each step was calculated alone on a slab about 11 to 14 Å wide. Learned potentials proposed poses and paths, and rev-vdW-DF2 gave the structures and the adsorbates' harmonic vibrations. r²SCAN+rVV10, optB88-vdW and RPBE are single points on those. optB88-vdW is close kin to rev-vdW-DF2, so their agreement shows little. RPBE has no dispersion, and can leave a molecule unbound on those structures, which acts as a false barrier to its landing, so its kinetics means little for bulky precursors.", "network": "The steps were listed by rule: the loss of each ligand, the scissions of small fragments, chosen transfers of H and of ligands, and the ways to volatile products. A step outside that list may be faster. A metal complex or silane that any of our cycles doses is taken only in the pose in which it lands, even where a step makes it on the face. Some have a form that is lower by 0.2 to about 2 eV, so such a step can be far too slow. A larger ligand breaks down only by the one or two routes that a rough search with the learned potential PET-MAD found easiest, and takes H in one order. That choice matters: for one Ru precursor, adding other cycles' carbon fragments cut the growth 7 to 600 times, and the precursor's own deposition thousands of times.", "rates": "Harmonic transition-state theory, on the adsorbates' own modes less a saddle's lowest, with those under 50 cm⁻¹ raised to that, and ideal gases with their full entropy. There's no tunnelling, and equivalent paths count once. Diffusion and a molecule's landing in its adsorbed state are assumed to have no barrier. An atom joins or leaves a solid, with no barrier, as a bare adatom. On a flat face a lone one usually lies well above the solid, so the last ligand may leave more easily at a real step or island. A metal atom can also do so with one of the face's O, as at a kink, and in a further run with one halogen. Either can give etching, which may or may not be real. Where DFT's layers of a compound film's own elements, or of Al or Zn, gather into islands, atoms also pass straight between those and the solids, which can speed etching as well as growth, though a step's values are a lone adatom's. Other atoms first have to leave theirs.", "simulation": "Our own mean-field rate equations, with 15 sites a nm² and nothing fitted to measurements, ran from the clean face for up to 100 cycles. Residues can go on building up for thousands, so even a growth that isn't marked as still changing may later fall, or stop. By-products never return, one with a metal, Si or B but no C or H leaves no faster than its vapour pressure in that functional allows (where it isn't also a reactant, and the calculated solids and 100 Pa of O2 can make it up; RPBE's is often many powers of ten above the others', and can give false etching), and the face keeps its structure. In a cycle, residues stay on top and block the face, and a solid that their chemical potentials favour is only noted. The precursor was also run by itself, on the steps that all its cycles on this face share, and once more with its metal's carbides, nitrides, oxides and phosphides free to grow and one atomic layer of the film within reach. Any carbon of its own can also become graphite, with no barrier, in a third such run, and in no other. In those three its own O, and its N except on a nitride, are crowded as its other fragments are. No other solid has a surface of its own, so the model can miss the growth of an oxide that ends a real window. The cycles ended sooner only where they repeated exactly, or were very slow to integrate. Any others are marked as still changing if their deposit varied by over 5% plus 0.005 atoms a nm² in the last 30, unless they swing. A swing's mean can depend on the time steps. The metal and each calculated compound of the film's two elements can grow, with no barrier to nucleation or to mixing, though a bare metal atom reaches a compound only through its pure solid, and one atomic layer of the earlier film can react in each cycle, or in the whole of a reactant's run by itself. Many windows rest on that depth. Si or B that nothing takes up stays adsorbed, so its dose limits itself by assumption. Bare foreign adatoms that are under 1e-20 a site name no solid, unless the face also holds islands of them, or bare carbon chains.", "crowding": "A fragment's binding weakens as in DFT's layers of it, or of one with the same two or more atoms other than H, and steeply beyond the densest, which a small cell can make too sharp for a large ligand. Any other, and NH3, is raised by the layer's spreading pressure times its van der Waals footprint, and if it's volatile by at most its binding. Any attraction in DFT's layers is left out, unless single atoms gather into islands. A gas with a calculated vapour pressure counts as volatile above 1e-4 Pa, a sharp switch that can itself start or stop the growth. Only this cycle's own layers lend their curves, so another cycle on this face may crowd the same fragment differently. A molecule that may lie on top of the layer takes almost no room, so one that evaporates slowly can pile up past a layer. A metal complex's saddle is raised as its reactants are, and any other by the mean of its two sides. There are no hydrogen bonds between unlike species, so NH3 and H2O are hindered too much. In 5678 of our rev-vdW-DF2 calculations of a fragment or a saddle in a layer of another, made after this rule was chosen, the mean rise was 0.52 eV, and 0.80 eV by this rule, whose mean error was 0.50 eV (77% of the rises' mean size). 40% of those layers were of O, CO, Cl or F, and 75% on pure metals. A full layer can jam, since a step's products need their whole size in it, which can give a false lack of growth. Growth can be very sensitive to those sizes: making one residue 7% smaller cut one cycle's a hundredfold, and giving fragments that differ only in H their own sizes, in place of one, moved some onsets by over 200 K, in several functionals alike. The model also assumes that H crowds only H, that bare metal atoms crowd only each other, that a co-reactant's own O, N, halogen, Si, B, Al or Zn species crowd only each other (but for O beside a halide or oxide precursor), and that all the rest crowd each other. In DFT's layers those groups do crowd each other. The assumption stands in for a real layer's defects and for reactions on top of it, so the groups' amounts can add up to more than a real face holds. One further run has a single group. Where a layer was calculated in two cells, and its lone fragment binds more strongly in the wider one than in the narrower, that gain is left out, as is any smaller repulsion."}, "checks_against_measurements": ["This model missed our pass mark against published processes (70% of each outcome right, and temperatures within 50 K, better than guessing their median and 75% in order). So did an earlier version, whose cases guided its changes. It ran at its own doses, on flat faces, and is fitted to no case, but wasn't built blind to any. Growth counted, self-limited or not, at any temperature that the paper tried, unless one foreign solid stayed favoured. The figures are rev-vdW-DF2's. Its new cases are too few for a pass. Of 6 processes that grew the metal, it grew it in 3, but all of those are just old cases with one more dose. In 6 that grew an oxide or a nitride, it grew no metal, but nothing else either. For 7 precursors, its temperatures of decomposition were a mean 219 K from the published ones (42% of the absolute temperature; +162 K with its sign), or 120 K (23%; +40 K) if their carbon can become graphite, against 85 K for guessing their median. Many of the published ones are only upper bounds, and one is disputed. On the old cases, which are no test of the changes, it grew the metal in 19 of the 24 that did (RPBE in 4, and rev-vdW-DF2 in 2 if every adsorbate crowds every other), and wrongly in 3 of the 11 that didn't. It was off by 78 K (16%; +58 K) in 18 lowest reported temperatures of growth, against 47 K for guessing, and by 267 K (50%; +255 K) in 8 of decomposition, or 126 K (24%; +37 K) with graphite, against 86 K. Temperatures outside 50 to 650 °C count as those ends, and without graphite 9 of the 15 precursors didn't decompose below 650 °C. Most of the processes that grew the metal burn the ligands of Ru, Rh or Ir, and none confirms the model's growth from a chloride, or of a silicide or an aluminide.", "The model also missed our pass mark on published processes for Co, Cu, Ni, Pt, W and four nitrides, with no silicide or aluminide among them. They were listed beforehand, but the model was then changed after runs on closely related cycles, and a few weren't calculated. In rev-vdW-DF2 it grew the metal in 13 of 15 that did (7 if every adsorbate crowds every other, and 4 in RPBE), though two of those were only a Cu precursor's own decomposition. The count stayed at 13 until more of nitrogen's steps were added, which made it 14, but that came after these results had been seen, so the gain is no test. It grew the metal in just 2 of 12 more that had been set aside as poorer tests. It grew a conducting nitride in 2 of 10 that did, and only from 450 °C. Of 28 that gave an oxide, another nitride or nothing, it wrongly grew the conductor in 11 (4 with that crowding), and nothing in 14. With O₂ or O₃ as the only co-reactant, all 12 processes of Co, Cu, Ni and W really gave oxides, but it gave the metal in 7. It was off by a mean 122 K (23% of the absolute temperature; +89 K with its sign) in 11 lowest reported temperatures of growth, most of all on the nitrides, against 79 K for guessing their median. In 11 temperatures of decomposition, many only bounds and none on Cu or Ni, it was off by 264 K (51%; +264 K), or 135 K (26%; +84 K) with graphite, against 66 K. Those figures count as 650 °C the 2 that didn't grow below that, and the 7 that didn't decompose (1 with graphite).", "Against the tabulated enthalpies of 26 whole reactions of 12 precursors (halides, carbonyls and RuO₄), for each molecule of precursor, the mean absolute error was 1.57 eV (47% of the mean size) in rev-vdW-DF2, 1.59 (47%) in r²SCAN+rVV10, 1.94 (57%) in optB88-vdW and 1.76 (52%) in RPBE. Every one was too far uphill in every method, so the methods' spread doesn't show this error. VASP repeated three of them in all but RPBE, and was a further 0.05 to 0.36 eV uphill (2% to 13% of the error). In rev-vdW-DF2, 93 differences between them of over 0.3 eV (5.1 on average) were 15% off, and 95% had the right sign. So rev-vdW-DF2 missed our pass mark (0.5 eV and 15%). For 3 that burn two precursors' ligands, the mean absolute error was 5.53 eV (8.9% of the mean size) in rev-vdW-DF2, 4.46 (7.1%) in r²SCAN+rVV10, 5.67 (9.1%) in optB88-vdW and 4.88 (7.8%) in RPBE. So rev-vdW-DF2 missed our pass mark (the same).", "Against 15 barriers of small molecules on Ru, Rh, Ir and NiAl, derived from measurements (three are those of functionals that match molecular beams, one of them RPBE), the mean absolute error was 0.41 eV (46% of the mean size) in rev-vdW-DF2, 0.50 (55%) in r²SCAN+rVV10, 0.35 (39%) in optB88-vdW and 0.16 (18%) in RPBE. On average rev-vdW-DF2 put the 7 from the gas 0.56 eV (77%) too low, the 5 splittings on the surface 0.29 eV (31%) too low and the 3 recombinations 0.28 eV (22%) too high. In rev-vdW-DF2, 29 differences between them of over 0.2 eV (0.87 on average) were 58% off, and 86% had the right sign. So rev-vdW-DF2 missed our pass mark (0.2 eV and 25%, with differences under 50% off and 85% right in sign). RPBE met it. Trends between faces are barely tested. No measured case had a halogen, a precursor or a large ligand, or was on Mo or a silicide.", "Against 9 binding energies of H, O and small molecules on Ru, Rh and Ir, derived from measurements, the mean absolute error was 0.33 eV (29% of the mean size) in rev-vdW-DF2, 0.49 (43%) in r²SCAN+rVV10, 0.33 (29%) in optB88-vdW and 0.29 (25%) in RPBE. In rev-vdW-DF2, all of them were too strong. RPBE's error is mostly that of NH₃ and two alkanes, which it binds too weakly or not at all. In rev-vdW-DF2, 7 differences between them of over 0.2 eV (0.61 on average) were 25% off, and 100% had the right sign. So rev-vdW-DF2 missed our pass mark (0.2 eV and 25%, with differences under 50% off and 85% right in sign). Trends between faces are barely tested. No measured case had a halogen, a precursor or a large ligand, or was on Mo or a compound."], "this_network": {"fragments": 80, "steps": {"with a saddle": 121, "with no saddle on their lowest proposed path": 2, "with an estimated top": 2}, "layers": 17}, "how_steps_are_given": "Each functional's list is the reaction energy and the barrier (electronic, in eV), and log10 of the rate constant per second at 200, 300 and 400 °C. All are for the bare face, and count from reactants that lie apart, so crowding changes them. A rate is the constant times each reactant's coverage, and a landing's is for one site at its dose's pressure. The bonds and the prefactor are rev-vdW-DF2's, and the prefactor goes with the electronic barrier at 300 °C. The lists of fastest steps rank only scissions, chosen transfers and desorption, and not additions or most other reverse steps, which may be faster.", "cycle": {"simulation": "rev-vdW-DF2's at 400 °C", "outcome": "no growth of MoSi2, with solid C favoured", "route": "A closed route for one unit of film, which doesn't run at any useful rate. It's pieced together from the commonest steps in any of that simulation's cycles, with a preference for taking up a co-reactant and for ordinary by-products.", "net": {"reaction": "Mo((CH3)3CN)2(N(CH3)2)2(g) + 2 SiH3CH3(g) → MoSi2(s) + 2 CH3C(CH2)CH3(g) + 2/3 CH2CCH2(g) + 2 CH3NCH2(g) + 20/3 H2(g) + N2(g)", "electronic energy, and free energy at 200, 300 and 400 °C with each gas at 1 bar, in eV": {"rev-vdW-DF2": [4.8, -2.25, -3.47, -4.71], "r²SCAN+rVV10": [5.48, -1.58, -2.8, -4.03], "optB88-vdW": [5.29, -1.76, -2.99, -4.22], "RPBE": [3.8, -3.26, -4.48, -5.72]}, "agreement": "The functionals agree on the sign at 300 °C, where they differ by up to 1.68 eV, or 49% of its mean size.", "by_other_methods": {"about": "Enthalpy at 298 K, partly from measurement. The gases and the solid's free atoms are in each method, in Gaussians, with rev-vdW-DF2's vibrations. The atoms condense by their elements' measured enthalpies of sublimation (CRC Handbook, 2000), and a compound forms from its elements in rev-vdW-DF2. It has no spin–orbit coupling, whose lowering of a heavy atom would put deposition further downhill. No rate or simulation uses it. Against the tabulated enthalpies of 12 reductions of gaseous halides and oxides by H₂, the mean absolute error was 0.46 eV (20% of the mean size) in ωB97M-V, 0.55 (23%) in ωB97M(2) and 0.35 (15%) in CCSD(T). So ωB97M-V missed our pass mark (0.5 eV and 15%). On the 26 reactions by which the slabs' methods were checked, the mean absolute error was 0.72 eV (21% of the mean size) in ωB97M-V, 0.85 (25%) in ωB97M(2) and 0.32 (9.4%) in CCSD(T). On the 3 that burn ligands, the mean absolute error was 1.68 eV (2.7% of the mean size) in ωB97M-V, 1.68 (2.7%) in ωB97M(2) and 0.32 (2.1%) in CCSD(T) (on the 1 that gave a value). No scored case had Rh or Ir.", "enthalpy_at_25_°C_eV": {"ωB97M-V": 2.52, "ωB97M(2)": 3.4}}}, "doses": [{"dose": "Mo((CH3)3CN)2(N(CH3)2)2", "sum": "Mo((CH3)3CN)2(N(CH3)2)2(g) + 2 Si* → MoSi2(s) + 2 CH3C(CH2)CH3(g) + 2 CH3NCH2(g) + 2 H2(g) + 2 N*", "steps": [{"step": "Mo((CH3)3CN)2(N(CH3)2)2(g) → Mo((CH3)3CN)2(N(CH3)2)2*", "rev-vdW-DF2": [-3.18, 0.0, 3.7, 3.6, 3.6], "r²SCAN+rVV10": [-3.31, 0.0, 3.7, 3.6, 3.6], "optB88-vdW": [-3.28, 0.0, 3.7, 3.6, 3.6], "RPBE": [0.59, 0.59, -14.2, -13.0, -12.1]}, {"step": "Mo((CH3)3CN)2(N(CH3)2)2* → Mo((CH3)3CN)2(CH3NCH2)(N(CH3)2)* + H*", "rev-vdW-DF2": [0.08, 0.38, 9.9, 10.5, 10.9], "r²SCAN+rVV10": [0.14, 0.42, 9.5, 10.1, 10.6], "optB88-vdW": [0.15, 0.38, 10.0, 10.5, 10.9], "RPBE": [0.18, 0.38, 9.9, 10.5, 10.9], "bonds_at_the_saddle": "C–H 1.83 Å", "log10_prefactor": 13.8}, {"step": "Mo((CH3)3CN)2(CH3NCH2)(N(CH3)2)* → Mo((CH3)3CN)2(N(CH3)2)* + CH3NCH2*", "rev-vdW-DF2": [-1.46, 0.41, 8.7, 9.5, 10.0], "r²SCAN+rVV10": [-1.67, 0.39, 9.0, 9.7, 10.2], "optB88-vdW": [-1.41, 0.37, 9.2, 9.9, 10.4], "RPBE": [-1.66, 0.12, 11.9, 12.1, 12.3], "bonds_at_the_saddle": "Mo–N 3.35 Å", "log10_prefactor": 13.1}, {"step": "Mo((CH3)3CN)2(N(CH3)2)* → Mo((CH3)3CN)2* + N(CH3)2*", "rev-vdW-DF2": [-0.13, 0.42, 9.3, 10.0, 10.6], "r²SCAN+rVV10": [-0.07, 0.54, 8.0, 8.9, 9.6], "optB88-vdW": [-0.1, 0.42, 9.3, 10.0, 10.5], "RPBE": [-0.31, 0.58, 7.6, 8.6, 9.3], "bonds_at_the_saddle": "Mo–N 2.97 Å", "log10_prefactor": 13.7}, {"step": "Mo((CH3)3CN)2* → Mo((CH3)3CN)* + (CH3)3CN*", "rev-vdW-DF2": [0.47, 1.35, -1.0, 1.4, 3.1], "r²SCAN+rVV10": [0.37, 1.41, -1.6, 0.9, 2.7], "optB88-vdW": [0.52, 1.39, -1.4, 1.1, 2.9], "RPBE": [0.62, 1.62, -3.9, -0.9, 1.1], "bonds_at_the_saddle": "Mo–N 2.89 Å", "log10_prefactor": 13.3}, {"step": "Mo((CH3)3CN)* → Mo* + (CH3)3CN*", "rev-vdW-DF2": [-0.18, 0.34, 8.3, 8.9, 9.3], "r²SCAN+rVV10": [-0.2, 0.35, 8.1, 8.8, 9.3], "optB88-vdW": [-0.21, 0.31, 8.6, 9.1, 9.6], "RPBE": [0.03, 0.59, 5.6, 6.7, 7.4], "bonds_at_the_saddle": "Mo–C 3.13 Å", "log10_prefactor": 11.9}, {"step": "(CH3)3CN* → CH3C(CH2)(CH3)N* + H*", "times": "2", "rev-vdW-DF2": [0.5, 1.11, 1.9, 3.7, 5.0], "r²SCAN+rVV10": [0.62, 1.22, 0.7, 2.7, 4.1], "optB88-vdW": [0.52, 1.21, 0.8, 2.8, 4.2], "RPBE": [0.68, 1.27, 0.1, 2.3, 3.7], "bonds_at_the_saddle": "C–H 1.68 Å", "log10_prefactor": 13.4}, {"step": "CH3C(CH2)(CH3)N* → CH3C(CH2)CH3* + N*", "times": "2", "rev-vdW-DF2": [-0.34, 0.54, 7.8, 8.8, 9.5], "r²SCAN+rVV10": [0.49, 8.3, 9.2, 9.9], "optB88-vdW": [-0.31, 0.5, 8.3, 9.2, 9.8], "RPBE": [-0.14, 0.57, 7.6, 8.6, 9.3], "bonds_at_the_saddle": "C–N 2.06 Å", "log10_prefactor": 13.6}, {"step": "CH3C(CH2)CH3* → CH3C(CH2)CH3(g)", "times": "2", "rev-vdW-DF2": [1.16, 1.16, 6.4, 8.5, 10.0], "r²SCAN+rVV10": [1.3, 1.3, 4.9, 7.3, 9.0], "optB88-vdW": [1.09, 1.09, 7.2, 9.2, 10.5], "RPBE": [-0.16, 0.0, 13.0, 13.1, 13.1], "log10_prefactor": 18.7}, {"step": "N(CH3)2* → CH3NCH2* + H*", "rev-vdW-DF2": [-0.34, 0.93, 3.3, 4.8, 5.9], "r²SCAN+rVV10": [-0.47, 0.98, 2.8, 4.4, 5.5], "optB88-vdW": [-0.27, 0.94, 3.2, 4.8, 5.8], "RPBE": [0.01, 1.0, 2.5, 4.1, 5.3], "bonds_at_the_saddle": "C–H 1.66 Å", "log10_prefactor": 13.0}, {"step": "CH3NCH2* → CH3NCH2(g)", "times": "2", "rev-vdW-DF2": [2.15, 2.15, -4.0, -0.1, 2.6], "r²SCAN+rVV10": [2.36, 2.36, -6.2, -2.0, 1.0], "optB88-vdW": [2.09, 2.09, -3.3, 0.4, 3.0], "RPBE": [1.02, 1.02, 8.0, 9.8, 11.0], "log10_prefactor": 18.8}, {"step": "2 H* → H2*", "times": "2", "rev-vdW-DF2": [-0.14, 0.15, 11.0, 11.3, 11.5], "r²SCAN+rVV10": [-0.21, 0.1, 11.5, 11.7, 11.8], "optB88-vdW": [-0.1, 0.22, 10.3, 10.7, 11.0], "RPBE": [-0.2, 0.11, 11.4, 11.6, 11.8], "bonds_at_the_saddle": "H–H 1.38 Å", "log10_prefactor": 12.6}, {"step": "H2* → H2(g)", "times": "2", "rev-vdW-DF2": [0.61, 0.61, 8.6, 9.6, 10.3], "r²SCAN+rVV10": [0.69, 0.69, 7.7, 8.9, 9.7], "optB88-vdW": [0.55, 0.55, 9.3, 10.1, 10.7], "RPBE": [0.38, 0.38, 11.1, 11.6, 12.0], "log10_prefactor": 15.0}, {"step": "Mo* → Mo(s)", "reaction_energy_eV": {"rev-vdW-DF2": -1.89, "r²SCAN+rVV10": -2.04, "optB88-vdW": -1.8, "RPBE": -1.8}}, {"step": "3 Mo(s) + Si* → Mo3Si(s)", "times": "1/3", "reaction_energy_eV": {"rev-vdW-DF2": -0.9, "r²SCAN+rVV10": -1.05, "optB88-vdW": -0.75, "RPBE": -0.99}}, {"step": "1/5 Mo3Si(s) + Si* → 3/5 MoSi2(s)", "times": "5/3", "reaction_energy_eV": {"rev-vdW-DF2": -0.26, "r²SCAN+rVV10": -0.3, "optB88-vdW": -0.15, "RPBE": -0.34}}]}, {"dose": "SiH3CH3", "sum": "2 SiH3CH3(g) + 2 N* → 2/3 CH2CCH2(g) + 14/3 H2(g) + N2(g) + 2 Si*", "steps": [{"step": "SiH3CH3(g) → SiH3CH3*", "times": "2", "rev-vdW-DF2": [-1.36, 0.0, 5.1, 5.0, 5.0], "r²SCAN+rVV10": [-1.48, 0.0, 5.1, 5.0, 5.0], "optB88-vdW": [-1.22, 0.0, 5.1, 5.0, 5.0], "RPBE": [0.0, 5.1, 5.0, 5.0]}, {"step": "SiH3CH3* → SiH2CH3* + H*", "times": "2", "rev-vdW-DF2": [0.03, 0.03, 12.7, 12.7, 12.8], "r²SCAN+rVV10": [0.13, 0.13, 11.6, 12.0, 12.3], "optB88-vdW": [-0.03, 0.01, 12.7, 12.7, 12.8], "RPBE": [-0.01, 0.02, 12.6, 12.7, 12.7], "bonds_at_the_saddle": "Si–H 2.31 Å", "log10_prefactor": 13.0}, {"step": "SiH2CH3* → SiHCH3* + H*", "times": "2", "rev-vdW-DF2": [-0.3, 0.24, 11.0, 11.4, 11.6], "r²SCAN+rVV10": [-0.38, 0.2, 11.4, 11.7, 11.9], "optB88-vdW": [-0.24, 0.28, 10.5, 11.0, 11.3], "RPBE": [-0.26, 0.29, 10.5, 10.9, 11.3], "bonds_at_the_saddle": "Si–H 2.77 Å", "log10_prefactor": 13.5}, {"step": "SiHCH3* → SiCH3* + H*", "times": "2", "note": "Its lowest proposed path had no saddle. Any further barrier is the height of a pose on that path over the lowest one.", "rev-vdW-DF2": [0.13, 0.13, 13.0, 13.1, 13.1], "r²SCAN+rVV10": [0.18, 0.18, 12.5, 12.9, 13.1], "optB88-vdW": [0.12, 0.12, 13.0, 13.1, 13.1], "RPBE": [0.14, 0.14, 12.9, 13.1, 13.1], "log10_prefactor": 14.3}, {"step": "SiCH3* → CH3* + Si*", "times": "2", "rev-vdW-DF2": [0.42, 1.05, 1.3, 3.2, 4.5], "r²SCAN+rVV10": [0.52, 1.22, -0.6, 1.7, 3.2], "optB88-vdW": [0.42, 1.06, 1.2, 3.1, 4.5], "RPBE": [0.72, 1.28, -1.1, 1.2, 2.8], "bonds_at_the_saddle": "C–Si 2.33 Å", "log10_prefactor": 12.4}, {"step": "CH3* → CH2* + H*", "times": "2", "rev-vdW-DF2": [-0.06, 0.48, 9.0, 9.7, 10.2], "r²SCAN+rVV10": [-0.09, 0.56, 8.1, 9.0, 9.6], "optB88-vdW": [-0.01, 0.51, 8.7, 9.5, 10.0], "RPBE": [0.07, 0.54, 8.3, 9.2, 9.8], "bonds_at_the_saddle": "C–H 1.72 Å", "log10_prefactor": 13.9}, {"step": "CH2* → CH* + H*", "times": "4/3", "rev-vdW-DF2": [-0.51, 0.17, 12.0, 12.2, 12.4], "r²SCAN+rVV10": [-0.59, 0.2, 11.7, 12.0, 12.2], "optB88-vdW": [-0.54, 0.18, 11.9, 12.2, 12.3], "RPBE": [-0.41, 0.2, 11.7, 12.0, 12.2], "bonds_at_the_saddle": "C–H 1.58 Å", "log10_prefactor": 13.8}, {"step": "CH* → C* + H*", "times": "2/3", "rev-vdW-DF2": [0.88, 1.65, -2.7, 0.1, 2.1], "r²SCAN+rVV10": [0.98, 1.81, -4.5, -1.3, 0.9], "optB88-vdW": [0.86, 1.67, -3.0, -0.1, 1.9], "RPBE": [0.94, 1.73, -3.6, -0.6, 1.5], "bonds_at_the_saddle": "C–H 1.73 Å", "log10_prefactor": 14.6}, {"step": "CH2* + C* → CH2C*", "times": "2/3", "rev-vdW-DF2": [-0.48, 1.39, -2.1, 0.5, 2.4], "r²SCAN+rVV10": [-0.34, 1.59, -4.3, -1.3, 0.9], "optB88-vdW": [-0.5, 1.38, -2.0, 0.6, 2.4], "RPBE": [-0.62, 1.33, -1.6, 1.0, 2.8], "bonds_at_the_saddle": "C–C 1.96 Å", "log10_prefactor": 12.7}, {"step": "CH2C* + CH* → CH2CCH*", "times": "2/3", "rev-vdW-DF2": [0.84, 2.26, -9.8, -5.6, -2.6], "r²SCAN+rVV10": [1.05, 2.53, -12.6, -8.0, -4.7], "optB88-vdW": [0.87, 2.24, -9.5, -5.3, -2.4], "RPBE": [0.81, 2.04, -7.3, -3.6, -0.9], "bonds_at_the_saddle": "C–C 2.01 Å", "log10_prefactor": 14.3}, {"step": "CH2CCH* + H* → CH2CCH2*", "times": "2/3", "rev-vdW-DF2": [-0.14, 0.46, 8.3, 9.1, 9.7], "r²SCAN+rVV10": [-0.2, 0.48, 8.0, 8.9, 9.5], "optB88-vdW": [-0.12, 0.5, 7.9, 8.8, 9.4], "RPBE": [-0.19, 0.45, 8.4, 9.2, 9.8], "bonds_at_the_saddle": "C–H 1.77 Å", "log10_prefactor": 13.2}, {"step": "CH2CCH2* → CH2CCH2(g)", "times": "2/3", "rev-vdW-DF2": [2.44, 2.44, -7.5, -3.0, 0.1], "r²SCAN+rVV10": [2.63, 2.63, -9.5, -4.7, -1.4], "optB88-vdW": [2.32, 2.32, -6.2, -2.0, 0.9], "RPBE": [1.38, 1.38, 3.9, 6.3, 8.0], "log10_prefactor": 18.4}, {"step": "2 H* → H2*", "times": "14/3", "values": "as above"}, {"step": "H2* → H2(g)", "times": "14/3", "values": "as above"}, {"step": "2 N* → N2*", "rev-vdW-DF2": [1.72, 2.87, -17.5, -12.2, -8.4], "r²SCAN+rVV10": [2.17, 3.35, -22.7, -16.4, -12.1], "optB88-vdW": [1.77, 2.92, -18.1, -12.6, -8.8], "RPBE": [1.21, 2.75, -16.2, -11.1, -7.5], "bonds_at_the_saddle": "N–N 1.88 Å", "log10_prefactor": 13.1}, {"step": "N2* → N2(g)", "rev-vdW-DF2": [1.01, 1.01, 5.2, 6.9, 8.1], "r²SCAN+rVV10": [1.01, 1.01, 5.2, 6.9, 8.1], "optB88-vdW": [1.0, 1.0, 5.3, 7.0, 8.2], "RPBE": [0.56, 0.56, 9.9, 10.8, 11.4], "log10_prefactor": 15.8}]}]}, "competing_reactions": {"fastest_steps_of_each_reactant_and_ligand": {"Mo((CH3)3CN)2(N(CH3)2)2*": [{"step": "Mo((CH3)3CN)2(N(CH3)2)2* → Mo((CH3)3CN)2(CH3NCH2)(N(CH3)2)* + H*", "values": "as above"}, {"step": "Mo((CH3)3CN)2(N(CH3)2)2* → Mo((CH3)3CN)2(N(CH3)2)* + N(CH3)2*", "note": "Its top isn't a converged saddle, but is held where a learned potential's was.", "rev-vdW-DF2": [-1.04, 8.3, 9.3, 10.0], "r²SCAN+rVV10": [-1.06, 0.51, 8.5, 9.4, 10.1], "optB88-vdW": [-0.99, 0.56, 7.9, 9.0, 9.7], "RPBE": [-1.5, 0.29, 10.8, 11.3, 11.8], "log10_prefactor": 13.9}, {"step": "Mo((CH3)3CN)2(N(CH3)2)2* → Mo((CH3)3CN)(N(CH3)2)2* + (CH3)3CN*", "rev-vdW-DF2": [-1.88, 0.5, 7.3, 8.2, 8.8], "r²SCAN+rVV10": [-2.14, 0.45, 7.7, 8.5, 9.1], "optB88-vdW": [-1.78, 0.55, 6.7, 7.7, 8.4], "RPBE": [-2.04, 0.56, 6.6, 7.6, 8.3], "bonds_at_the_saddle": "Mo–N 2.98 Å", "log10_prefactor": 12.5}, {"step": "Mo((CH3)3CN)2(N(CH3)2)2* → Mo((CH3)3CN)2(N(CH3)2)2(g)", "rev-vdW-DF2": [3.18, 3.18, -9.4, -3.6, 0.5], "r²SCAN+rVV10": [3.31, 3.31, -10.8, -4.7, -0.4], "optB88-vdW": [3.28, 3.28, -10.4, -4.4, -0.1], "RPBE": [-0.59, 0.0, 13.0, 13.1, 13.1], "log10_prefactor": 24.4}], "SiH3CH3*": [{"step": "SiH3CH3* → SiH2CH3* + H*", "values": "as above"}, {"step": "SiH3CH3* → SiH3CH3(g)", "rev-vdW-DF2": [1.36, 1.36, 1.5, 4.0, 5.7], "r²SCAN+rVV10": [1.48, 1.48, 0.3, 3.0, 4.9], "optB88-vdW": [1.22, 1.22, 3.0, 5.3, 6.8], "RPBE": [10.3, 11.3, 12.0], "log10_prefactor": 16.0}, {"step": "SiH3CH3* → SiH3* + CH3*", "rev-vdW-DF2": [0.5, 1.11, -0.1, 2.0, 3.5], "r²SCAN+rVV10": [0.61, 1.2, -1.1, 1.2, 2.8], "optB88-vdW": [0.45, 1.12, -0.2, 1.9, 3.4], "RPBE": [0.59, 1.21, -1.1, 1.2, 2.7], "bonds_at_the_saddle": "C–Si 2.30 Å", "log10_prefactor": 11.8}], "(CH3)3CN*": [{"step": "(CH3)3CN* → CH3C(CH2)(CH3)N* + H*", "values": "as above"}], "N(CH3)2*": [{"step": "N(CH3)2* → CH3NCH2* + H*", "values": "as above"}]}, "the_precursor_alone": {"about": "One dose and purge of the precursor on the clean face at 400 °C, in rev-vdW-DF2's simulation.", "gases_given_off_less_taken_up_per_nm2": {"H2(g)": 6.5, "CH3C(CH2)CH3(g)": 2.5, "HCN(g)": 2.0, "Mo((CH3)3CN)2(N(CH3)2)2(g)": -1.2, "CH3NCH2(g)": 0.49, "N2(g)": 0.044}, "left_on_each_nm2": {"N*": 2.4, "C*": 0.98, "Si*": 0.9, "C2*": 0.5}, "one_of_its_routes": "3/7 MoSi2(s) + Mo((CH3)3CN)2(N(CH3)2)2(g) → 2/7 Mo5Si3(s) + 2 CH3C(CH2)CH3(g) + 2 CH3NCH2(g) + 2 H2(g) + 2 N*", "steps": [{"step": "Mo((CH3)3CN)2(N(CH3)2)2(g) → Mo((CH3)3CN)2(N(CH3)2)2*", "values": "as above"}, {"step": "Mo((CH3)3CN)2(N(CH3)2)2* → Mo((CH3)3CN)2(CH3NCH2)(N(CH3)2)* + H*", "values": "as above"}, {"step": "Mo((CH3)3CN)2(CH3NCH2)(N(CH3)2)* → Mo((CH3)3CN)2(N(CH3)2)* + CH3NCH2*", "values": "as above"}, {"step": "Mo((CH3)3CN)2(N(CH3)2)* → Mo((CH3)3CN)2* + N(CH3)2*", "values": "as above"}, {"step": "Mo((CH3)3CN)2* → Mo((CH3)3CN)* + (CH3)3CN*", "values": "as above"}, {"step": "Mo((CH3)3CN)* → Mo* + (CH3)3CN*", "values": "as above"}, {"step": "(CH3)3CN* → CH3C(CH2)(CH3)N* + H*", "times": "2", "values": "as above"}, {"step": "CH3C(CH2)(CH3)N* → CH3C(CH2)CH3* + N*", "times": "2", "values": "as above"}, {"step": "CH3C(CH2)CH3* → CH3C(CH2)CH3(g)", "times": "2", "values": "as above"}, {"step": "N(CH3)2* → CH3NCH2* + H*", "values": "as above"}, {"step": "CH3NCH2* → CH3NCH2(g)", "times": "2", "values": "as above"}, {"step": "2 H* → H2*", "times": "2", "values": "as above"}, {"step": "H2* → H2(g)", "times": "2", "values": "as above"}, {"step": "Mo* → Mo(s)", "values": "as above"}, {"step": "5/7 MoSi2(s) → 1/7 Mo5Si3(s) + Si*", "times": "3/5", "reaction_energy_eV": {"rev-vdW-DF2": 0.23, "r²SCAN+rVV10": 0.28, "optB88-vdW": 0.11, "RPBE": 0.3}}, {"step": "5/3 Mo(s) + Si* → 1/3 Mo5Si3(s)", "times": "3/5", "reaction_energy_eV": {"rev-vdW-DF2": -0.68, "r²SCAN+rVV10": -0.79, "optB88-vdW": -0.56, "RPBE": -0.77}}]}, "by_thermodynamics": {"about": "Each reactant's most favourable overall reaction by itself or with the film, whatever its rate, among the calculated solids and this network's gases, by rev-vdW-DF2's free energy at 300 °C.", "Mo((CH3)3CN)2(N(CH3)2)2": {"reaction": "13/6 MoSi2(s) + Mo((CH3)3CN)2(N(CH3)2)2(g) → Si3N4(s) + 19/6 MoC(s) + 4/3 SiC(s) + 15/2 CH4(g)", "electronic energy, and free energy at 200, 300 and 400 °C with each gas at 1 bar, in eV": {"rev-vdW-DF2": [-10.04, -14.23, -14.95, -15.66], "r²SCAN+rVV10": [-10.97, -15.16, -15.88, -16.59], "optB88-vdW": [-10.77, -14.96, -15.68, -16.39], "RPBE": [-8.23, -12.43, -13.14, -13.85]}, "agreement": "The functionals agree on the sign at 300 °C, where they differ by up to 2.74 eV, or 18% of its mean size."}, "SiH3CH3": {"reaction": "SiH3CH3(g) → SiC(s) + 3 H2(g)", "electronic energy, and free energy at 200, 300 and 400 °C with each gas at 1 bar, in eV": {"rev-vdW-DF2": [-0.01, -1.2, -1.38, -1.57], "r²SCAN+rVV10": [0.08, -1.11, -1.29, -1.48], "optB88-vdW": [0.03, -1.17, -1.35, -1.53], "RPBE": [0.6, -0.59, -0.77, -0.96]}, "agreement": "The functionals agree on the sign at 300 °C, where they differ by up to 0.61 eV, or 51% of its mean size."}}, "decomposition_in_the_gas": {"method": "Single points in Gaussian bases in our DFT code, on PBE0-D3(BJ) structures, for the single steps that a search with the learned potential OrbMol-v2 found likeliest. Saddles have transition-state theory's rates, and bonds that break without one a ceiling, from rejoining at every collision. The rates are for 10 Pa of the vapour in 100 Pa of N2, and are forward ones alone, so less is lost where the products rejoin. Surfaces, chains and routes of several steps aren't counted, and can be far faster. Against 5 measured rates of silanes' and aluminium alkyls' eliminations at high pressure, the rates were off by a mean factor of 18.1 in ωB97M-V, 19.8 in PBE0-D3(BJ) and 86.0 in r²SCAN-D4. As free-energy barriers, in ωB97M-V, 8 differences between them of over 0.2 eV (0.68 on average) were 29% off, and 100% had the right sign. So ωB97M-V missed our pass mark (tenfold, with differences under 50% off and 85% right in sign). No transition metal's rate was checked, nor the slowing at low pressure. These rates aren't in the simulation.", "Mo((CH3)3CN)2(N(CH3)2)2": {"fastest_at_400_°C": "Mo((CH3)3CN)2(N(CH3)2)2 → Mo(CH3C(CH3)N)((CH3)3CN)(N(CH3)2)2 + CH3", "log10 of a ceiling on the calculated channels' forward rate per second at 200, 300 and 400 °C": {"ωB97M-V": [-6.4, -2.9, 0.1], "PBE0-D3(BJ)": [-5.2, -2.0, 0.5], "r²SCAN-D4": [-5.2, -1.6, 1.5], "ωB97M(2)": [-6.3, -3.0, -0.6]}}, "SiH3CH3": {"fastest_at_400_°C": "SiH3CH3 → SiHCH3 + H2", "doubts": ["This molecule is one of the check's. At 915 °C and high pressure, ωB97M-V's rate for single molecules is 1.8 times too slow."], "log10 of the calculated channels' forward rate per second at 200, 300 and 400 °C": {"ωB97M-V": [-14.1, -9.2, -5.7], "PBE0-D3(BJ)": [-12.9, -8.2, -4.9], "r²SCAN-D4": [-12.6, -7.9, -4.7], "ωB97M(2)": [-15.1, -10.0, -6.4], "CCSD(T)": [-14.6, -9.5, -6.0]}}}}, "simulated_growth": {"about": "Simulated every 25 °C. Growth is the metal's atoms a nm² in the last cycle, and counts from 0.15. It's unlimited, as in chemical vapour deposition, if it's over 30 or if a dose of the precursor by itself still deposits over a quarter as much after 200 to 1,900 s of it, on the shared steps, which lack any traps or routes that this cycle's add. That deposit may then still be changing, by tenfold or more. What one reactant deposits otherwise is named at about that share, and etching is a net loss of the metal. Such rates assume an endless supply of gas. Self-limited growth needn't be saturated, since the cycle may clear the residues that stop a reactant by itself. A window is where growth is self-limited, the metal's share of the deposit is within 9 at.% of the film's, the precursor doesn't go on depositing with its residues, and no foreign solid is named. One is named only if it's favoured at the end of every dose (in unlimited growth, of the precursor's), among the elements and the incomplete set of compounds, nearly all binary, that were calculated. The face also has to hold over one atom a nm² of each of its foreign elements, even if only in whole ligands, so a solid may be favoured within a window too. Of several, the one that gains most for each of its atoms is named, though another may be more stable. All four functionals put every checked deposition from a halide, a carbonyl or RuO4 too far uphill, by about half of its enthalpy's mean size, so a lack of growth, or etching, may be false even where they agree.", "doubt": "Any metal from the precursor by itself grows at this compound face's rates, though it would soon cover the face, so such growth may be false. The precursor's carbon has no sink in the model's main runs, so any that stays shuts the face, and limits the growth by assumption. A lack of deposition by the precursor alone, or a window's upper end, is therefore no sign that it's stable. In the other limit, if its carbon can also become graphite with no barrier, which may be too easy, the precursor alone first goes on depositing at 400 °C in rev-vdW-DF2. Only bare C atoms and chains become graphite, so any other fragments can jam the face, and delay that by over 100 K.", "rev-vdW-DF2": {"outcomes": {"50 °C": "no growth of MoSi2, with solid Si3N4 favoured", "75 to 650 °C": "no growth of MoSi2, with solid C favoured"}, "°C": [100, 150, 200, 250, 300, 350, 400], "Mo in a cycle": [0, 0, 0, 0, 0, 0, 0], "Si in a cycle": [0, 0, 0, 0, 0, 0, 0], "Mo from the precursor alone, with no sink for its carbon": [0, 0.022, 0, 0.005, 0, 0.01, 0.025], "Mo from the precursor alone, if its residues can form solids, and its carbon graphite, with no barrier": [0, 0.018, 0.015, 0.027, 0.0063, 0.028, 0.25], "C left in broken ligands by its first dose": [5.0, 4.9, 5.1, 4.6, 2.4, 1.8, 2.0], "at_400_°C_where_the_cycles_give_no_growth": {"left_on_each_nm2": {"Si*": 14, "C2*": 5.5}, "most_limiting_step": "The face is still slowly filling with C, of which the doses remove less than they bring."}}, "r²SCAN+rVV10": {"outcomes": {"50 °C": "no growth of MoSi2, with solid Si3N4 favoured", "75 °C": "no growth of MoSi2, with solid C favoured", "100 °C": "no growth of MoSi2, with solid Si3N4 favoured", "125 to 350 °C": "no growth of MoSi2, with solid C favoured", "375 to 400 °C": "no growth of MoSi2, with solid Si3N4 favoured", "425 to 650 °C": "no growth of MoSi2, with solid SiC favoured"}, "°C": [100, 150, 200, 250, 300, 350, 400], "Mo in a cycle": [0, 0, 0, 0, 0, 0, 0], "Si in a cycle": [0, 0, 0, 0, 0, 0, 0], "Mo from the precursor alone, with no sink for its carbon": [0, 0.0087, 0, 0, 0, 0, 0], "Mo from the precursor alone, if its residues can form solids, and its carbon graphite, with no barrier": [0, 0.0098, 0, 0, 0.0085, 0.005, 0.0052], "C left in broken ligands by its first dose": [4.7, 4.5, 4.3, 5.1, 4.3, 2.1, 1.7], "at_400_°C_where_the_cycles_give_no_growth": {"left_on_each_nm2": {"Si*": 14, "C2*": 4.6, "N*": 1.5}, "most_limiting_step": "The face is still slowly filling with C, of which the doses remove less than they bring."}}, "optB88-vdW": {"outcomes": {"50 °C": "no growth of MoSi2, with solid Si3N4 favoured", "75 to 425 °C": "no growth of MoSi2, with solid C favoured", "450 to 475 °C": "no growth of MoSi2, with solid SiC favoured", "500 to 600 °C": "no growth of MoSi2, with solid C favoured", "625 to 650 °C": "no growth of MoSi2, with solid C favoured; the precursor by itself deposits more if its residues can form MoC"}, "°C": [100, 150, 200, 250, 300, 350, 400], "Mo in a cycle": [0, 0, 0, 0, 0, 0, 0], "Si in a cycle": [0, 0, 0, 0.006, 0, 0, 0], "Mo from the precursor alone, with no sink for its carbon": [0, 0.0086, 0.023, 0, 0.0084, 0.0091, 0.027], "Mo from the precursor alone, if its residues can form solids, and its carbon graphite, with no barrier": [0, 0.0093, 0.026, 0.013, 0.013, 0.017, 0.17], "C left in broken ligands by its first dose": [5.0, 5.0, 5.1, 4.3, 1.6, 2.1, 2.4], "at_400_°C_where_the_cycles_give_no_growth": {"left_on_each_nm2": {"Si*": 14, "C2*": 5.3, "N*": 0.36, "C*": 0.081}, "most_limiting_step": "The face is still slowly filling with C, of which the doses remove less than they bring."}}, "RPBE": {"outcomes": {"50 to 75 °C": "no growth of MoSi2, with solid SiC favoured", "100 to 550 °C": "no growth of MoSi2, with solid C favoured", "575 to 650 °C": "no growth of MoSi2, with solid SiC favoured"}, "°C": [100, 150, 200, 250, 300, 350, 400], "Mo in a cycle": [0, 0, 0, 0, 0, 0, 0], "Si in a cycle": [0, 0, 0, 0, 0, 0, 0], "Mo from the precursor alone, with no sink for its carbon": [0, 0, 0, 0, 0, 0, 0], "Mo from the precursor alone, if its residues can form solids, and its carbon graphite, with no barrier": [0, 0, 0, 0, 0, 0, 0], "C left in broken ligands by its first dose": [0, 0, 0, 0, 0, 0, 0], "at_400_°C_where_the_cycles_give_no_growth": {"left_on_each_nm2": {"Si*": 14, "C2*": 4.0, "C*": 0.061}}}, "rev-vdW-DF2, if every adsorbate crowds every other": {"50 °C": "no growth of MoSi2, with solid Si3N4 favoured", "75 to 225 °C": "no growth of MoSi2, with solid C favoured", "250 to 375 °C": "no growth of MoSi2", "400 to 625 °C": "no growth of MoSi2, with solid C favoured", "650 °C": "no growth of MoSi2, with solid C favoured; the precursor by itself deposits more if its residues can form MoC"}}, "one_simulated_cycle": {"about": "Cycle 100 of rev-vdW-DF2's simulation at 400 °C, on each nm². Only the largest amounts are given.", "doses": [{"dose": "Mo((CH3)3CN)2(N(CH3)2)2", "gases_given_off_less_taken_up": {}, "left_after_its_purge": {"Si*": 14, "C2*": 5.5}, "change_in_solids": {}}, {"dose": "SiH3CH3", "gases_given_off_less_taken_up": {}, "left_after_its_purge": {"Si*": 14, "C2*": 5.5}, "change_in_solids": {}}]}, "simulated_window_up_to_400_°C": {"rev-vdW-DF2": "none", "r²SCAN+rVV10": "none", "optB88-vdW": "none", "RPBE": "none", "agreement": "No functional has one.", "rev-vdW-DF2, if every adsorbate crowds every other": "none"}}